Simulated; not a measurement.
{"formula": "ScPO4", "space_group": "I4_1/amd", "property": "the optical frequencies, with the atoms that move in each", "method": {"name": "lattice dynamics at Γ, starting from the crystal as relaxed in LAK", "program": "VASP 6.6.1", "run_in": "LAK", "as_run": ["VASP calculated the vibrations at Γ from displacements in LAK, for the relaxed crystal."], "in_general": "The harmonic frequencies at the zone centre of the primitive cell are calculated in the ground state's own method and magnetic order, for a metal or an insulator. They leave out the longitudinal shift, anharmonicity and the rest of the zone, so they can't show that a crystal is stable. Against 15 or more crystals' measurements, r²SCAN's and HSE06's highest frequency was typically 2 or 3% off, more if soft. Our DFT code gives the force constants, or VASP the forces on displaced atoms, from which our own scripts take them. The scripts impose the crystal's symmetry and the acoustic sum rule, and find the modes."}, "notes": ["VASP calculated the vibrations at Γ from displacements in LAK, for the relaxed crystal."], "values": {"lowest_optical_vibration_at_Γ_in_cm⁻¹": 129, "highest_vibration_at_Γ_without_the_longitudinal_shift_in_cm⁻¹": 1076}, "structure": {"origin_choice": 2, "cell": {"a": 6.617, "c": 5.813}, "sites": [["Sc", "4a", 0, 0.75, 0.125], ["P", "4b", 0, 0.25, 0.375], ["O", "16h", 0, 0.0707, 0.2071]], "relaxed_in": "LAK", "starting_structure": "a measured one from the Crystallography Open Database"}, "notes_on_the_results": {"notes": ["Optical vibrations at Γ in cm⁻¹, each with the element that has the largest share of its kinetic energy: 129 (100% O), 187 (×2, 87% O), 235 (×2, 52% Sc), 240 (86% Sc), 262 (100% O), 271 (×2, 65% Sc), 325 (100% O), 326 (60% Sc), 327 (×2, 47% O), 349 (63% O), 355 (×2, 97% O), 432 (100% O), 479 (100% O), 507 (×2, 70% O), 567 (100% O), 591 (×2, 76% O), 649 (59% O), 670 (69% O), 984 (×2, 59% O), 998 (100% O), 1020 (100% O), 1032 (×2, 60% O), 1068 (56% O), 1076 (63% O). In a polar crystal these are the transverse frequencies.", "Each element's frequency in cm⁻¹, if one of its atoms moved in every primitive cell, all in step, with the other atoms held, as a root mean square over sites and directions: Sc 278, P 734 and O 606. The root mean square of all the frequencies at Γ, with the three acoustic ones as zero, is 589 cm⁻¹."]}, "run_times": {"this_calculation": ["VASP, LAK forces in one displaced cell for Γ phonons, 8 runs (12 atoms, 4×4×4 k-mesh): 50 to 83 s each on 16 vCPUs, summing to 8.7 min."]}}